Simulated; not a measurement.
{"formula": "CaLaY", "space_group": "P4/nmm", "property": "plasma frequency and Fermi velocity", "method": {"name": "r²SCAN", "program": "The DFT code and BoltzTraP2 26.3.1", "known_error": "In our tests on 28 metals, its plasma frequencies missed the measured ones by 13% in the median and were mostly too high, most of all in the magnets Fe and FeSn, at 1.7 and 2.6 times the measured."}, "notes": ["BoltzTraP2 interpolated the bands from 925 irreducible k-points. The sums over the Fermi surface are at 300 K, without spin–orbit coupling. The plasma frequency is Drude's, unscreened. All electrons are taken to have one mean free path λ, which isn't calculated. Correlations that make electrons heavier are left out.", "These are the figures of the magnetic order that is given, and can change much with that order.", "The remaining notes are on the crystal's structure and ground state.", "r²SCAN can give a metal moments that are too large, or that the real one lacks, and can choose the wrong order."], "caution": "The crystal's structure or ground state is in some doubt; see the notes after the results.", "structure": {"origin_choice": 2, "cell": {"a": 3.731, "c": 16.513}, "sites": [["Ca", "2c", 0.25, 0.25, 0.0912], ["La", "2c", 0.25, 0.25, 0.73], ["Y", "2c", 0.25, 0.25, 0.4243]], "relaxed_in": "r²SCAN", "starting_structure": "a calculated one from the Alexandria database"}, "values": {"plasma_frequency_eV": 1.92, "rms_fermi_velocity_1e5_m_per_s": 2.24, "resistivity_times_mean_free_path_1e-16_ohm_m2": 32.1, "lowest_plasma_frequency_eV": 1.58, "highest_plasma_frequency_eV": 2.07, "resistivity_times_mean_free_path_along_best_axis_1e-16_ohm_m2": 27.7, "resistivity_times_mean_free_path_along_worst_axis_1e-16_ohm_m2": 47.3}, "ground_state": {"method": "r²SCAN", "program": "dft", "energy_above_hull_meV_per_atom": 36, "magnetic_order": "antiferromagnetic"}, "notes_on_the_results": {"notes": ["The plasma frequency is 2.07 eV in the ab plane and 1.58 along c, with a root mean square of 1.92. On their own k-mesh, these sums have 1.08 states per eV and atom at the Fermi level.", "The resistivity times λ is 27.7 × 10⁻¹⁶ Ω m² in the ab plane and 47.3 along c, with a harmonic mean of 32.1.", "The remaining notes are on the crystal's structure and ground state.", "In its magnetic order, a distortion strains the crystal by up to 0.3% and shifts atoms by up to 0.03 Å, which is averaged out in the structure that is given."]}, "run_times": {"this_property": ["r²SCAN single point with band energies, 8 runs (12 atoms, 200 k-points, spin-polarised): from 53 s (bands at 55 k-points) to 2.3 min (bands at 463 k-points) on 16 vCPUs (AMD EPYC), summing to 14 min.", "BoltzTraP2, band interpolation and Boltzmann transport, 4 runs (12 atoms, 24 bands): from 4 s (55 irreducible k-points) to 9 s (925 irreducible k-points) on 4 vCPUs (AMD EPYC), summing to 24 s.", "Together these used 3.8 vCPU-hours."]}}